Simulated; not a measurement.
{"formula": "TiCl3", "space_group": "P3_1", "property": "Bader charges", "method": {"name": "r²SCAN+U+rVV10 (U = 1.4 eV on Ti), with Bader's analysis of the density", "program": "our DFT code", "known_error": "In our tests on over 100 crystals, our DFT code's and VASP's mean charges of an element differed by 0.01 e in the median, and by about 0.3 e at most, in perchlorates, where our DFT code's match a calculation with all the electrons."}, "notes": ["A Bader charge is not an oxidation state: in a salt it's usually smaller, and in an alloy it also counts how the atoms share the space.", "Our own script averages the atoms' charges, and gives any maximum of the density on a bond between two like atoms of a non-metal or metalloid to those atoms.", "The remaining notes are on the crystal's structure and ground state.", "In our tests on five chlorides and bromides, the gap in r²SCAN with a U was up to 1.5 eV too narrow.", "r²SCAN+U+rVV10 can choose the wrong magnetic order, or give one to a crystal that really has none.", "A U can give moments to a compound with one d electron that really has none, as it does the metal SrVO₃, and VO₂, whose ions really pair.", "With a U, an order of the d orbitals can distort a crystal far more than it really does."], "caution": "The crystal's structure or ground state is in some doubt; see the notes after the results.", "structure": {"cell": {"a": 6.186, "c": 17.549}, "sites": [["Ti", "3a", 0.0941, 0.2122, 0], ["Ti", "3a", 0.1116, 0.5573, 0.3335], ["Cl", "3a", 0.0901, 0.2111, 0.2553], ["Cl", "3a", 0.1, 0.8698, 0.4137], ["Cl", "3a", 0.1206, 0.5402, 0.0782], ["Cl", "3a", 0.1399, 0.5805, 0.5888], ["Cl", "3a", 0.4173, 0.188, 0.079], ["Cl", "3a", 0.4283, 0.2302, 0.5856]], "relaxed_in": "r²SCAN+U+rVV10 (U = 1.4 eV on Ti)", "starting_structure": "a measured one from the Crystallography Open Database"}, "values": {"mean_charges_e": {"Ti": 1.92, "Cl": -0.64}, "mean_basin_volumes_Å3": {"Ti": 9.4, "Cl": 29.1}}, "ground_state": {"method": "r²SCAN+U+rVV10", "program": "our DFT code", "energy_above_hull_meV_per_atom": 0, "magnetic_order": "ferrimagnetic"}, "notes_on_the_results": {"notes": ["The remaining notes are on the crystal's structure and ground state.", "The crystal's relaxation began in space group P3_112 with 24 atoms in the primitive cell, and didn't keep that symmetry.", "Its opposed Ti moments are equal, as in an antiferromagnet, and it counts as ferrimagnetic only because no symmetry relates their sites.", "In rougher runs, whose k-points may differ, another magnetic order has nearly the lowest one's energy, and a gap in r²SCAN+U+rVV10 that is about 0.3 eV narrower."]}, "run_times": {"this_property": ["Our DFT code, r²SCAN+U+rVV10 single point with Bader charges (24 atoms, 72 k-points, spin-polarised): 2.9 min on 16 vCPUs (AMD EPYC)."]}}